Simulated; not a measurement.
{"formula": "ZrSnTe", "space_group": "P4/nmm", "property": "surface energy and work function", "of": {"face": "(1 0 0)", "termination": "ZrSnTe, with ZrSnTe at 2.05 Å beneath it as cut"}, "method": {"name": "r²SCAN on a slab", "program": "dft", "known_error": "In our r²SCAN tests, work functions were 0.2 eV too low on average and up to 0.7 (37 faces of 16 crystals), and five elements' mean surface energies within 21% of measurement; compounds' are untested."}, "notes": ["The surface stress is rough: in our test on one face of a metal, it went from 0.8 to 1.9 N/m with the mesh and the thickness.", "The cut breaks 11.1 Zr–Te (3.07 Å), 5.6 Sn–Sn (2.90 Å) and 5.6 Zr–Sn (3.09 Å) bonds per nm², for the two new faces together.", "The slab is bare and stoichiometric. A learned potential (PET-OMat) chose its cut and starting positions, from which r²SCAN relaxed it. A reconstruction may have been missed, and no other thickness was tried.", "The values leave out spin–orbit coupling."], "values": {"surface_energy_J_per_m2": 0.9, "work_function_eV": 4.4, "tensile_surface_stress_averaged_over_directions_N_per_m": 1.0, "outer_atoms_move_out_from_slab_middle_A": {"Zr": -0.45, "Sn": 0.26, "Te": 0.03}}, "structure": {"origin_choice": 2, "cell": {"a": 4.095, "c": 8.785}, "sites": [["Zr", "2c", 0.25, 0.25, 0.2635], ["Sn", "2a", 0.75, 0.25, 0], ["Te", "2c", 0.25, 0.25, 0.6198]], "relaxed_in": "r²SCAN", "starting_structure": "a calculated one from the Materials Project", "slab": {"atoms": 24, "thickness_A": 16.4, "surface_cell": {"a": 4.09, "b": 8.79, "gamma": 90.0}}}, "ground_state": {"method": "r²SCAN", "program": "dft", "energy_above_hull_meV_per_atom": 0, "magnetic_order": "none"}, "notes_on_the_results": {"notes": ["Another cut of this face gives 0.91 J/m²."]}, "run_times": {"this_property": ["The learned potential PET-OMat, first guess at the structure, which DFT may not use (6 atoms): 7 s on 4 vCPUs (Intel Xeon).", "The learned potential PET-OMat, screening and relaxations of candidate slabs, 3 runs (at most 112 atoms): from 26 s (1 face) to 1.8 min (12 faces) on 16 vCPUs (AMD EPYC), summing to 2.8 min.", "r²SCAN relaxation in a fixed cell, 4 runs (cell with vacuum): from 10 s (12 atoms, 81 k-points, 4 steps) to 3.0 min (48 atoms, 27 k-points, 6 steps) on 16 vCPUs (AMD EPYC), summing to 4.5 min.", "r²SCAN single point, 4 runs: from 22 s (6 atoms, 1,568 k-points) to 48 s (6 atoms, 1,512 k-points) on 4 vCPUs (AMD EPYC), summing to 2.3 min.", "r²SCAN single point, 4 runs: from 21 s (12 atoms, 896 k-points) to 3.6 min (48 atoms, 56 k-points, cell with vacuum) on 16 vCPUs (AMD EPYC), summing to 5.2 min.", "Together these used 3.5 vCPU-hours.", "These runs were for 4 cuts of its faces together."]}}